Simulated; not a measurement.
{"series": "Sb on Se in 2H-MoSe₂", "what_changes": "the dopant's concentration, and with it the shape of its ordered array", "about": "These values are gathered from the members' own records, and the series may have further members that aren't given here. A pair of members is compared in the methods that have both. The methods disagree on it if two put it in opposite orders, each by more than any stated margin, and it's otherwise too close to tell if one is within that margin. Signs are counted likewise. A percentage is null where the mean size is within the margin. Agreement between methods doesn't show that they're right.", "quantities": [{"quantity": "free electrons for each dopant, with holes negative", "methods_and_checks": ["Plane-wave PAW calculations in VASP 6.6.1 (our patched build) of ordered supercells with the undoped lattice, on r²SCAN's structures (with rVV10 in a layered host), with no spin–orbit coupling. Our own script unfolds their bands onto the host's."], "members": [{"member": "1% of the Se sites (3.2×10²⁰ cm⁻³)", "r²SCAN": -1.0, "TASK": -1.0, "LAK": -1.0}, {"member": "2.08% of the Se sites (6.7×10²⁰ cm⁻³)", "note": "In r²SCAN it mixes so much with the band that its mass is rough.", "HSE06": -1.0, "r²SCAN": -1.0, "TASK": -1.0, "LAK": -1.0}, {"member": "6.25% of the Se sites (2.0×10²¹ cm⁻³)", "note": "In HSE06, r²SCAN, TASK and LAK it has a moment.", "HSE06": -1.0, "r²SCAN": -1.0, "TASK": -1.0, "LAK": -1.0}], "agreement": {"margin": 0.15, "all methods": {"on_each_member's_sign": {"agree": 3, "disagree": 0}, "on_each_pair's_order": {"agree": 0, "disagree": 0, "too_close_to_tell": 3}}, "TASK against r²SCAN": {"on_each_member's_sign": {"agree": 3, "disagree": 0}, "on_each_pair's_order": {"agree": 0, "disagree": 0, "too_close_to_tell": 3}, "mean_difference": 0.0, "mean_absolute_difference_as_percent_of_the_mean_size": 0.0, "mean_absolute_difference_in_changes_between_members_as_percent_of_their_mean_size": null}, "LAK against r²SCAN": {"on_each_member's_sign": {"agree": 3, "disagree": 0}, "on_each_pair's_order": {"agree": 0, "disagree": 0, "too_close_to_tell": 3}, "mean_difference": 0.0, "mean_absolute_difference_as_percent_of_the_mean_size": 0.0, "mean_absolute_difference_in_changes_between_members_as_percent_of_their_mean_size": null}, "HSE06 against r²SCAN": {"on_each_member's_sign": {"agree": 2, "disagree": 0}, "on_each_pair's_order": {"agree": 0, "disagree": 0, "too_close_to_tell": 1}, "mean_difference": 0.0, "mean_absolute_difference_as_percent_of_the_mean_size": 0.0, "mean_absolute_difference_in_changes_between_members_as_percent_of_their_mean_size": null}}}, {"quantity": "the change in the gap between the host's band edges, at the undoped lattice, in eV", "methods_and_checks": ["Plane-wave PAW calculations in VASP 6.6.1 (our patched build) of ordered supercells with the undoped lattice, on r²SCAN's structures (with rVV10 in a layered host), with no spin–orbit coupling. Our own script unfolds their bands onto the host's. None of these functionals has the carriers' dynamical screening, which narrows a real doped crystal's gap, and only the hybrid has part of their exchange. The gap's narrowing by carriers missed our check: for Si in β-Ga₂O₃ and Zn in GaAs, HSE06 gave only about 12% of that inferred from measurements, and the meta-GGAs about 5%. For 11 isovalent dopants in tetrahedral hosts and In₂O₃, HSE06's change of gap, with the lattice free, always had the measured sign, and a median error of 0.02 eV, or 18% (15 to 34% in the meta-GGAs). It missed our check on the differences between one host's dopants. The array's shape matters. For 147 dopants in two shapes of cell, scaled to one concentration, r²SCAN's change of gap differed by a median of 0.012 eV (28% of it), and for one in ten by over 0.04 eV, or more than its own size. The edges are the host's own, at Γ and at 0.54 of the way from Γ to K, and each is the mean of any states that the dopant splits, at one k-point of the cell. Its own states, a split-off one or another valley may lie further into the gap."], "members": [{"member": "1% of the Se sites (3.2×10²⁰ cm⁻³)", "r²SCAN": -0.026, "TASK": -0.032, "LAK": -0.032}, {"member": "2.08% of the Se sites (6.7×10²⁰ cm⁻³)", "note": "In r²SCAN it mixes so much with the band that its mass is rough.", "HSE06": -0.089, "r²SCAN": -0.045, "TASK": -0.057, "LAK": -0.056}, {"member": "6.25% of the Se sites (2.0×10²¹ cm⁻³)", "note": "In HSE06, r²SCAN, TASK and LAK it has a moment.", "HSE06": -0.152, "r²SCAN": -0.102, "TASK": -0.122, "LAK": -0.115}], "agreement": {"margin": 0.01, "all methods": {"on_each_member's_sign": {"agree": 3, "disagree": 0}, "on_each_pair's_order": {"agree": 3, "disagree": 0}}, "TASK against r²SCAN": {"on_each_member's_sign": {"agree": 3, "disagree": 0}, "on_each_pair's_order": {"agree": 3, "disagree": 0}, "mean_difference": -0.0127, "mean_absolute_difference_as_percent_of_the_mean_size": 22.0, "mean_absolute_difference_in_changes_between_members_as_percent_of_their_mean_size": 18.4}, "LAK against r²SCAN": {"on_each_member's_sign": {"agree": 3, "disagree": 0}, "on_each_pair's_order": {"agree": 3, "disagree": 0}, "mean_difference": -0.01, "mean_absolute_difference_as_percent_of_the_mean_size": 17.3, "mean_absolute_difference_in_changes_between_members_as_percent_of_their_mean_size": 9.2}, "HSE06 against r²SCAN": {"on_each_member's_sign": {"agree": 2, "disagree": 0}, "on_each_pair's_order": {"agree": 1, "disagree": 0}, "mean_difference": -0.047, "mean_absolute_difference_as_percent_of_the_mean_size": 63.9, "mean_absolute_difference_in_changes_between_members_as_percent_of_their_mean_size": 10.5}}}, {"quantity": "the change in the gap once the lattice is free, in eV", "methods_and_checks": ["Plane-wave PAW calculations in VASP 6.6.1 (our patched build) of ordered supercells with the undoped lattice, on r²SCAN's structures (with rVV10 in a layered host), with no spin–orbit coupling. Our own script unfolds their bands onto the host's. None of these functionals has the carriers' dynamical screening, which narrows a real doped crystal's gap, and only the hybrid has part of their exchange. The gap's narrowing by carriers missed our check: for Si in β-Ga₂O₃ and Zn in GaAs, HSE06 gave only about 12% of that inferred from measurements, and the meta-GGAs about 5%. For 11 isovalent dopants in tetrahedral hosts and In₂O₃, HSE06's change of gap, with the lattice free, always had the measured sign, and a median error of 0.02 eV, or 18% (15 to 34% in the meta-GGAs). It missed our check on the differences between one host's dopants. The array's shape matters. For 147 dopants in two shapes of cell, scaled to one concentration, r²SCAN's change of gap differed by a median of 0.012 eV (28% of it), and for one in ten by over 0.04 eV, or more than its own size. The edges are the host's own, at Γ and at 0.54 of the way from Γ to K, and each is the mean of any states that the dopant splits, at one k-point of the cell. Its own states, a split-off one or another valley may lie further into the gap. To that is added the undoped host's change of gap, in r²SCAN+rVV10, under the strain that would free the doped cell."], "members": [{"member": "1% of the Se sites (3.2×10²⁰ cm⁻³)", "r²SCAN": -0.042, "TASK": -0.048, "LAK": -0.048}, {"member": "2.08% of the Se sites (6.7×10²⁰ cm⁻³)", "note": "In r²SCAN it mixes so much with the band that its mass is rough.", "HSE06": -0.113, "r²SCAN": -0.07, "TASK": -0.081, "LAK": -0.081}, {"member": "6.25% of the Se sites (2.0×10²¹ cm⁻³)", "note": "In HSE06, r²SCAN, TASK and LAK it has a moment.", "HSE06": -0.14, "r²SCAN": -0.09, "TASK": -0.11, "LAK": -0.103}], "agreement": {"margin": 0.01, "all methods": {"on_each_member's_sign": {"agree": 3, "disagree": 0}, "on_each_pair's_order": {"agree": 3, "disagree": 0}}, "TASK against r²SCAN": {"on_each_member's_sign": {"agree": 3, "disagree": 0}, "on_each_pair's_order": {"agree": 3, "disagree": 0}, "mean_difference": -0.0123, "mean_absolute_difference_as_percent_of_the_mean_size": 18.3, "mean_absolute_difference_in_changes_between_members_as_percent_of_their_mean_size": 29.2}, "LAK against r²SCAN": {"on_each_member's_sign": {"agree": 3, "disagree": 0}, "on_each_pair's_order": {"agree": 3, "disagree": 0}, "mean_difference": -0.01, "mean_absolute_difference_as_percent_of_the_mean_size": 14.9, "mean_absolute_difference_in_changes_between_members_as_percent_of_their_mean_size": 14.6}, "HSE06 against r²SCAN": {"on_each_member's_sign": {"agree": 2, "disagree": 0}, "on_each_pair's_order": {"agree": 1, "disagree": 0}, "mean_difference": -0.0465, "mean_absolute_difference_as_percent_of_the_mean_size": 58.1, "mean_absolute_difference_in_changes_between_members_as_percent_of_their_mean_size": 35.0}}}, {"quantity": "the Fermi level's depth into the valence band, in eV", "methods_and_checks": ["Plane-wave PAW calculations in VASP 6.6.1 (our patched build) of ordered supercells with the undoped lattice, on r²SCAN's structures (with rVV10 in a layered host), with no spin–orbit coupling. Our own script unfolds their bands onto the host's. The rise of the absorption edge, or of the Fermi level over the valence edge, missed our check: for 10 donors in oxides and GaN, HSE06's was always above the measured one, by a median of 0.24 eV, or 82%, and the meta-GGAs' by 0.23 to 0.29 eV. It had the right order in 39 of the 41 pairs of one lab's samples that differ by over 0.05 eV. Between two shapes of cell, for 120 donors and acceptors in r²SCAN, the dopant's effect on the Fermi level differed by a median of 0.006 eV (2% of its depth), and for one in ten by over 0.04 eV (9%). Its effect on the mass differed by under 4% of the mass for nine in ten. "], "members": [{"member": "1% of the Se sites (3.2×10²⁰ cm⁻³)", "r²SCAN": 0.159, "TASK": 0.169, "LAK": 0.16}, {"member": "2.08% of the Se sites (6.7×10²⁰ cm⁻³)", "note": "In r²SCAN it mixes so much with the band that its mass is rough.", "HSE06": 0.267, "r²SCAN": 0.228, "TASK": 0.24, "LAK": 0.237}], "agreement": {"margin": 0.03, "all methods": {"on_each_member's_sign": {"agree": 2, "disagree": 0}, "on_each_pair's_order": {"agree": 1, "disagree": 0}}, "TASK against r²SCAN": {"on_each_member's_sign": {"agree": 2, "disagree": 0}, "on_each_pair's_order": {"agree": 1, "disagree": 0}, "mean_difference": 0.011, "mean_absolute_difference_as_percent_of_the_mean_size": 5.7, "mean_absolute_difference_in_changes_between_members_as_percent_of_their_mean_size": 2.9}, "LAK against r²SCAN": {"on_each_member's_sign": {"agree": 2, "disagree": 0}, "on_each_pair's_order": {"agree": 1, "disagree": 0}, "mean_difference": 0.005, "mean_absolute_difference_as_percent_of_the_mean_size": 2.6, "mean_absolute_difference_in_changes_between_members_as_percent_of_their_mean_size": 11.6}}}, {"quantity": "the holes' optical mass, in free electron masses", "methods_and_checks": ["Plane-wave PAW calculations in VASP 6.6.1 (our patched build) of ordered supercells with the undoped lattice, on r²SCAN's structures (with rVV10 in a layered host), with no spin–orbit coupling. Our own script unfolds their bands onto the host's. The masses missed our check against measured plasma energies: for 10 pairs of host and dopant, HSE06's median error was 32%, and the meta-GGAs' 19 to 34%. In HSE06, Mo in In₂O₃ got no mass, and counts as a miss. P in Ge was within 1%, Sn in In₂O₃ about 10% too light, C in GaAs 45% too heavy, and Nb in SrTiO₃ 65% too light. Two labs' masses for Al in ZnO themselves differ by a factor of 1.8. Between two shapes of cell, for 120 donors and acceptors in r²SCAN, the dopant's effect on the Fermi level differed by a median of 0.006 eV (2% of its depth), and for one in ten by over 0.04 eV (9%). Its effect on the mass differed by under 4% of the mass for nine in ten."], "members": [{"member": "1% of the Se sites (3.2×10²⁰ cm⁻³)", "r²SCAN": 1.04, "TASK": 0.981, "LAK": 1.03}, {"member": "2.08% of the Se sites (6.7×10²⁰ cm⁻³)", "note": "In r²SCAN it mixes so much with the band that its mass is rough.", "HSE06": 0.961, "r²SCAN": 1.1, "TASK": 1.05, "LAK": 1.08}], "agreement": {"margin": 0.08, "all methods": {"on_each_member's_sign": {"agree": 2, "disagree": 0}, "on_each_pair's_order": {"agree": 0, "disagree": 0, "too_close_to_tell": 1}}, "TASK against r²SCAN": {"on_each_member's_sign": {"agree": 2, "disagree": 0}, "on_each_pair's_order": {"agree": 0, "disagree": 0, "too_close_to_tell": 1}, "mean_difference": -0.0545, "mean_absolute_difference_as_percent_of_the_mean_size": 5.1, "mean_absolute_difference_in_changes_between_members_as_percent_of_their_mean_size": null}, "LAK against r²SCAN": {"on_each_member's_sign": {"agree": 2, "disagree": 0}, "on_each_pair's_order": {"agree": 0, "disagree": 0, "too_close_to_tell": 1}, "mean_difference": -0.015, "mean_absolute_difference_as_percent_of_the_mean_size": 1.4, "mean_absolute_difference_in_changes_between_members_as_percent_of_their_mean_size": null}}}, {"quantity": "the holes' optical mass over that of the undoped host's rigid bands with as many, less one, in %", "methods_and_checks": ["Plane-wave PAW calculations in VASP 6.6.1 (our patched build) of ordered supercells with the undoped lattice, on r²SCAN's structures (with rVV10 in a layered host), with no spin–orbit coupling. Our own script unfolds their bands onto the host's. Between two shapes of cell, for 120 donors and acceptors in r²SCAN, the dopant's effect on the Fermi level differed by a median of 0.006 eV (2% of its depth), and for one in ten by over 0.04 eV (9%). Its effect on the mass differed by under 4% of the mass for nine in ten."], "members": [{"member": "1% of the Se sites (3.2×10²⁰ cm⁻³)", "r²SCAN": 10.0, "TASK": 9.0, "LAK": 10.0}, {"member": "2.08% of the Se sites (6.7×10²⁰ cm⁻³)", "note": "In r²SCAN it mixes so much with the band that its mass is rough.", "HSE06": 8.0, "r²SCAN": 12.0, "TASK": 13.0, "LAK": 12.0}], "agreement": {"margin": 8.0, "all methods": {"on_each_member's_sign": {"agree": 1, "disagree": 0, "too_close_to_tell": 1}, "on_each_pair's_order": {"agree": 0, "disagree": 0, "too_close_to_tell": 1}}, "TASK against r²SCAN": {"on_each_member's_sign": {"agree": 2, "disagree": 0}, "on_each_pair's_order": {"agree": 0, "disagree": 0, "too_close_to_tell": 1}, "mean_difference": 0.0, "mean_absolute_difference_as_percent_of_the_mean_size": 9.1, "mean_absolute_difference_in_changes_between_members_as_percent_of_their_mean_size": null}, "LAK against r²SCAN": {"on_each_member's_sign": {"agree": 2, "disagree": 0}, "on_each_pair's_order": {"agree": 0, "disagree": 0, "too_close_to_tell": 1}, "mean_difference": 0.0, "mean_absolute_difference_as_percent_of_the_mean_size": 0.0, "mean_absolute_difference_in_changes_between_members_as_percent_of_their_mean_size": null}}}, {"quantity": "the lattice's mean linear strain over the dopants' density, in Å³", "methods_and_checks": [{"for": ["1% of the Se sites (3.2×10²⁰ cm⁻³)"], "about": "r²SCAN+rVV10 in VASP 6.6.1 (our patched build): the stress of an ordered supercell, relaxed at the undoped lattice, over the host's stiffness. Against measured lattices, for 17 dopants in Si, Ge, diamond, GaAs, GaSb and two oxides, the median error in the strain over the dopants' density was 0.25 Å³, or 9%, with every sign right, which passed our check. In those oxides, Nb's in SrTiO₃ was 1% too large, and Sn's in In₂O₃ 37% too small. It has no layered host."}, {"for": ["2.08% of the Se sites (6.7×10²⁰ cm⁻³)", "6.25% of the Se sites (2.0×10²¹ cm⁻³)"], "about": "r²SCAN+rVV10 in VASP 6.6.1 (our patched build): the stress of an ordered supercell, relaxed at the undoped lattice, over the host's stiffness. Against measured lattices, for 17 dopants in Si, Ge, diamond, GaAs, GaSb and two oxides, the median error in the strain over the dopants' density was 0.25 Å³, or 9%, with every sign right, which passed our check. In those oxides, Nb's in SrTiO₃ was 1% too large, and Sn's in In₂O₃ 37% too small. It has no layered host. "}], "members": [{"member": "1% of the Se sites (3.2×10²⁰ cm⁻³)", "r²SCAN+rVV10": 0.13}, {"member": "2.08% of the Se sites (6.7×10²⁰ cm⁻³)", "note": "In r²SCAN it mixes so much with the band that its mass is rough.", "r²SCAN+rVV10": 0.48}, {"member": "6.25% of the Se sites (2.0×10²¹ cm⁻³)", "note": "In HSE06, r²SCAN, TASK and LAK it has a moment.", "r²SCAN+rVV10": 1.57}]}, {"quantity": "the strain across c over the dopants' density, in Å³", "methods_and_checks": [{"for": ["1% of the Se sites (3.2×10²⁰ cm⁻³)"], "about": "r²SCAN+rVV10 in VASP 6.6.1 (our patched build): the stress of an ordered supercell, relaxed at the undoped lattice, over the host's stiffness. Against measured lattices, for 17 dopants in Si, Ge, diamond, GaAs, GaSb and two oxides, the median error in the strain over the dopants' density was 0.25 Å³, or 9%, with every sign right, which passed our check. In those oxides, Nb's in SrTiO₃ was 1% too large, and Sn's in In₂O₃ 37% too small. It has no layered host."}, {"for": ["2.08% of the Se sites (6.7×10²⁰ cm⁻³)", "6.25% of the Se sites (2.0×10²¹ cm⁻³)"], "about": "r²SCAN+rVV10 in VASP 6.6.1 (our patched build): the stress of an ordered supercell, relaxed at the undoped lattice, over the host's stiffness. Against measured lattices, for 17 dopants in Si, Ge, diamond, GaAs, GaSb and two oxides, the median error in the strain over the dopants' density was 0.25 Å³, or 9%, with every sign right, which passed our check. In those oxides, Nb's in SrTiO₃ was 1% too large, and Sn's in In₂O₃ 37% too small. It has no layered host. "}], "members": [{"member": "1% of the Se sites (3.2×10²⁰ cm⁻³)", "r²SCAN+rVV10": 4.41}, {"member": "2.08% of the Se sites (6.7×10²⁰ cm⁻³)", "note": "In r²SCAN it mixes so much with the band that its mass is rough.", "r²SCAN+rVV10": 3.74}, {"member": "6.25% of the Se sites (2.0×10²¹ cm⁻³)", "note": "In HSE06, r²SCAN, TASK and LAK it has a moment.", "r²SCAN+rVV10": 1.5}]}, {"quantity": "the strain along c over the dopants' density, in Å³", "methods_and_checks": [{"for": ["1% of the Se sites (3.2×10²⁰ cm⁻³)"], "about": "r²SCAN+rVV10 in VASP 6.6.1 (our patched build): the stress of an ordered supercell, relaxed at the undoped lattice, over the host's stiffness. Against measured lattices, for 17 dopants in Si, Ge, diamond, GaAs, GaSb and two oxides, the median error in the strain over the dopants' density was 0.25 Å³, or 9%, with every sign right, which passed our check. In those oxides, Nb's in SrTiO₃ was 1% too large, and Sn's in In₂O₃ 37% too small. It has no layered host."}, {"for": ["2.08% of the Se sites (6.7×10²⁰ cm⁻³)", "6.25% of the Se sites (2.0×10²¹ cm⁻³)"], "about": "r²SCAN+rVV10 in VASP 6.6.1 (our patched build): the stress of an ordered supercell, relaxed at the undoped lattice, over the host's stiffness. Against measured lattices, for 17 dopants in Si, Ge, diamond, GaAs, GaSb and two oxides, the median error in the strain over the dopants' density was 0.25 Å³, or 9%, with every sign right, which passed our check. In those oxides, Nb's in SrTiO₃ was 1% too large, and Sn's in In₂O₃ 37% too small. It has no layered host. "}], "members": [{"member": "1% of the Se sites (3.2×10²⁰ cm⁻³)", "r²SCAN+rVV10": -8.41}, {"member": "2.08% of the Se sites (6.7×10²⁰ cm⁻³)", "note": "In r²SCAN it mixes so much with the band that its mass is rough.", "r²SCAN+rVV10": -6.06}, {"member": "6.25% of the Se sites (2.0×10²¹ cm⁻³)", "note": "In HSE06, r²SCAN, TASK and LAK it has a moment.", "r²SCAN+rVV10": 1.71}]}]}